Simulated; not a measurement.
{"fragment": "CH2CHOH", "formula": "C2H4O", "face": "Rh(111)", "about": "Part of a network of reactions for the thermal atomic layer deposition of Rh on itself. The slab was cut from the crystal at rev-vdW-DF2's lattice (a = 3.811 Å), and is 6.6 Å thick, with its lowest 50% of atoms held. In rev-vdW-DF2's tests of this slab with Cl, CO and an adatom, a finer k-mesh than the energies' moved an energy of adsorption by up to 0.01 eV (0.6%), a wider cell (where the site was the same) by 0.04 eV (2.1%), and more held layers by 0.06 eV (3.0%), where the percentages are of those energies' mean size. The clean slab has no moment in rev-vdW-DF2, but r²SCAN+rVV10 has a magnetic state that is 3 meV an atom lower, which isn't used.", "method": "Plane-wave PAW DFT. rev-vdW-DF2 made the structures and vibrations, from starts that learned potentials proposed, and r²SCAN+rVV10, optB88-vdW and RPBE are single points on those structures. optB88-vdW is close kin to rev-vdW-DF2, so their agreement shows little, and RPBE has no dispersion, so it binds large fragments too weakly. A star marks what is adsorbed. Each fragment is alone in its cell on a clean face, where a film that grows is crowded and rough. Energies are electronic, with no zero-point energy unless they say so. The slab is Rh64, with its lowest 32 atoms held, in a cell of 1.01 nm² by 22.5 Å, with a dipole correction. Its k-mesh is 2×2 shifted for structures and 3×3 shifted for energies, which are extrapolated from a Gaussian smearing of 0.2 eV. Each energy had a search for lower electronic states. rev-vdW-DF2's also tested for a magnet, and the other methods have spin only where it found one. Free molecules and solids were relaxed in rev-vdW-DF2 too, in cells and meshes of their own, and each method has one cutoff for them and the slab. Atoms count as bonded within 1.22 times the sum of their covalent radii plus 0.1 Å, and hollows of different stacking aren't told apart. Wavenumbers are with the slab held still, so by the reduced mass the stretch of a bond to one of its atoms is too low, by up to about half where that atom is much the lighter.", "search": "The learned potential PET-MAD relaxed 112 starts, which were made by docking it at random sites. It then tried 64 changes to the lowest. Another learned potential relaxed 144 more starts. DFT relaxed 5 of the proposed structures.", "known_errors": ["Against 9 binding energies of H, O and small molecules on Ru, Rh and Ir, derived from measurements, the mean absolute error was 0.33 eV (29% of the mean size) in rev-vdW-DF2, 0.49 (43%) in r²SCAN+rVV10, 0.33 (29%) in optB88-vdW and 0.29 (25%) in RPBE. In rev-vdW-DF2, all of them were too strong. RPBE's error is mostly that of NH₃ and two alkanes, which it binds too weakly or not at all. In rev-vdW-DF2, 7 differences between them of over 0.2 eV (0.61 on average) were 25% off, and 100% had the right sign. So rev-vdW-DF2 missed our pass mark (0.2 eV and 25%, with differences under 50% off and 85% right in sign). Trends between faces are barely tested. No measured case had a halogen, a precursor or a large ligand, or was on Mo or a compound.", "A random 75 early fragments were searched again, about three times as hard and from another seed. In rev-vdW-DF2 that found a state over 0.1 eV lower (3% of a mean formation energy) in 6 of them, by at most 0.8 eV. The larger ones among them had had about 50 to 65 starts on PET-MAD, where later ones have 112."], "adsorption_energy_eV": {"reaction": "CH2CHOH(g) → CH2CHOH*", "rev-vdW-DF2": -1.33, "r²SCAN+rVV10": -1.61, "optB88-vdW": -1.3, "RPBE": -0.26, "range": "1.35 eV, 120% of their mean size (0.31 eV without RPBE)", "signs": "agree"}, "formation_energy_eV": {"reaction": "2 CH4(g) + H2O(g) → CH2CHOH* + 3 H2(g)", "rev-vdW-DF2": 1.62, "r²SCAN+rVV10": 1.67, "optB88-vdW": 1.61, "RPBE": 2.89, "range": "1.28 eV, 66% of their mean size (0.06 eV without RPBE)", "signs": "agree"}, "desorption": {"about": "Whole, by detailed balance with an ideal gas, assuming that every collision sticks with no barrier, on 15 sites a nm². It may react sooner. The adsorbate's atoms vibrate harmonically on a rigid slab, with imaginary modes and those under 50 cm⁻¹ raised to that, which understates the entropy of what is loosely bound.", "°C": [200, 300, 400], "rev-vdW-DF2_zero_point_change_on_adsorbing_eV": 0.01, "free_energy_of_adsorption_at_10_Pa_eV": {"rev-vdW-DF2": [-0.01, 0.26, 0.53], "r²SCAN+rVV10": [-0.29, -0.01, 0.26], "optB88-vdW": [0.02, 0.3, 0.57]}, "log10_rate_constant_per_s": {"rev-vdW-DF2": [4.0, 6.4, 8.0], "r²SCAN+rVV10": [1.0, 3.9, 5.9], "optB88-vdW": [4.3, 6.6, 8.3], "range": [3.3, 2.7, 2.4]}, "unbound_at_this_structure_or_too_weakly_bound_for_a_rate_in": ["RPBE"]}, "in_rev-vdW-DF2": {"bonded": "C to 1 Rh (×2); O to 1 Rh", "bonds_to_the_slab_Å": {"C1–Rh(s)": [2.11], "C4–Rh(s)": [2.1], "O6–Rh(s)": [2.27]}, "own_bonds_Å": {"C1–H2": 1.1, "C1–H3": 1.1, "C1–C4": 1.47, "C4–H5": 1.1, "C4–O6": 1.44, "O6–H7": 0.98}, "bader_charge_e": -0.1, "bader_charges_e": {"C1": -0.1, "H2": 0.03, "H3": 0.05, "C4": 0.32, "H5": 0.06, "O6": -1.01, "H7": 0.56}, "work_function_eV": {"clean": 5.43, "with_it": 4.83}, "d_band_centre_of_the_bonded_atoms_when_clean_eV": -1.77, "largest_move_of_a_slab_atom_Å": 0.13, "wavenumbers_cm-1": "109 137 153 261 419 449 497 574 639 769 890 971 1025 1055 1170 1302 1378 2936 2948 3015 3463", "poses_and_their_eV_above_it_on_the_structures_mesh": [["C to 1 Rh (×2); O to 1 Rh", 0.0], ["C to 1 Rh (×2); O to 1 Rh", 0.03], ["C to 1 Rh (×2); O to 1 Rh", 0.05], ["C to 3 Rh; C to 1 Rh", 0.12], ["C to 1 Rh (×2)", 0.19]], "structure_Å": "C1 0.00 0.00 2.09; H2 -0.92 0.49 2.42; H3 0.89 0.39 2.61; C4 -0.11 -1.46 2.06; H5 -0.84 -1.96 2.71; O6 1.21 -2.03 2.22; H7 1.12 -3.01 2.28; Rh(s) 0.47 0.48 0.08; Rh(s) -0.83 -1.89 0.13; Rh(s) 1.87 -1.90 0.04"}, "run_times": ["a search for a fragment's poses with the learned potential PET-MAD (71 atoms): 464 s on 16 vCPUs (AMD EPYC).", "relaxations with a learned potential, and not DFT (71 atoms): 23 s on one shared H100.", "rev-vdW-DF2 relaxation of a slab, 6 runs (64 to 71 atoms): 27 to 165 s each on 16 vCPUs (AMD EPYC).", "rev-vdW-DF2 single point on a slab, with a search for lower electronic states, 3 runs (64 to 71 atoms): 21 to 469 s each on 16 vCPUs (AMD EPYC).", "r²SCAN+rVV10 single point on a slab, with a search for lower electronic states, 2 runs (64 to 71 atoms): 103 to 248 s each on 16 vCPUs (AMD EPYC).", "optB88-vdW single point on a slab, with a search for lower electronic states, 2 runs (64 to 71 atoms): 43 to 63 s each on 16 vCPUs (AMD EPYC).", "RPBE single point on a slab, with a search for lower electronic states, 2 runs (64 to 71 atoms): 26 to 83 s each on 16 vCPUs (AMD EPYC).", "rev-vdW-DF2 force constants of an adsorbate by finite differences in the DFT code, 2 runs (71 atoms): 393 to 478 s each on 16 vCPUs (AMD EPYC)."]}